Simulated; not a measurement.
{"formula": "SrMgCl4", "space_group": "I4_1/a", "property": "effective masses", "method": {"name": "r²SCAN+rVV10 without spin–orbit coupling or phonons, as the bare bands' conductivity masses, averaged over each edge's carriers at 300 K", "program": "The DFT code and BoltzTraP2 26.3.1", "known_error": "We have no test on bands as narrow as its holes', whose masses depend strongly on the functional, and whose real carriers often hop as small polarons, while in our tests the electrons' masses of 12 semiconductors were 8% off HSE06's."}, "notes": ["A carrier's mass is the harmonic mean over directions.", "The distance to the next band is the least at one k-point, among the states within 0.1 eV of the edge.", "Spin–orbit coupling splits a degenerate valence top, and can make the holes' density-of-states mass lighter.", "Coordinates of k are in the reciprocal axes of the conventional cell.", "The remaining notes are on the crystal's structure and ground state.", "The gap of a halide in r²SCAN+rVV10 is typically 25 to 35% too narrow, by our tests."], "structure": {"origin_choice": 2, "cell": {"a": 6.585, "c": 14.195}, "sites": [["Sr", "4a", 0, 0.25, 0.125], ["Mg", "4b", 0, 0.25, 0.625], ["Cl", "16f", 0.1656, 0.0102, 0.2904]], "relaxed_in": "r²SCAN+rVV10", "starting_structure": "a calculated one, made by putting other elements into a structure from the Materials Project or the Crystallography Open Database and relaxing it with the learned potential PET-OMat"}, "values": {"electron_mass_mₑ": 0.4, "electron_masses_by_direction_mₑ": {"in the ab plane": 0.39, "along c": 0.42}, "electron_density_of_states_mass_mₑ": 0.39, "effective_density_of_conduction_states_at_300_K_per_cm3": 6.1e+18, "conduction_bottom_at": "Γ", "distance_to_the_next_conduction_band_eV": 0.96, "hole_mass_mₑ": 4.3, "hole_masses_by_direction_mₑ": {"in the ab plane": 3.0, "along c": 41}, "hole_density_of_states_mass_mₑ": 10, "effective_density_of_valence_states_at_300_K_per_cm3": 8.3e+20, "valence_top_at": "zone-boundary point k = (0, 0, 1)", "distance_to_the_next_valence_band_eV": 0.0}, "ground_state": {"method": "r²SCAN+rVV10", "program": "dft", "energy_above_hull_meV_per_atom": 32, "magnetic_order": "none"}, "notes_on_the_results": {"notes": ["The valence band comes within 0.02 eV of its top at Γ too.", "Two bands meet at the valence top, to within 5 meV."]}, "run_times": {"this_property": ["r²SCAN+rVV10 single point with band energies, 3 runs (12 atoms, 32 k-points): from 6 s (bands at 1 k-point) to 13 s (bands at 34 k-points) on 4 vCPUs (Intel Xeon), summing to 31 s.", "r²SCAN+rVV10 single point with band energies, 4 runs (12 atoms, 32 k-points): from 5 s (bands at 130 k-points) to 16 s (bands at 320 k-points) on 16 vCPUs, summing to 37 s.", "BoltzTraP2, band interpolation and Boltzmann transport (12 atoms, 7 bands, 380 irreducible k-points): 13 s on 4 vCPUs (Intel Xeon).", "Together these used 13 vCPU-minutes."]}}